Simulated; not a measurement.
{"formula": "YAu3", "space_group": "Pmmn", "property": "relaxed structure and ground state", "method": {"name": "r²SCAN0", "program": "dft", "in_general": "The crystal is relaxed with density functional theory in a plane-wave PAW code, using r²SCAN0, a hybrid of r²SCAN with a quarter of exact exchange, with spin. DFT starts from a learned potential's guess (PET-MAD or PET-OMat) where that lies near the starting structure, and from the starting structure too where the guess goes far. A few collinear magnetic orders are tried wherever a moment survives, and the relaxation keeps the starting symmetry unless such an order lowers it. All this is at 0 K, for perfectly ordered crystals, without zero-point energy, spin–orbit coupling, a Hubbard U or long-range dispersion forces. Here r²SCAN relaxes each crystal first and searches its magnetic orders. r²SCAN0 then relaxes it again on a coarser k-mesh, and its energy is corrected to the usual mesh by the change that r²SCAN shows between the two. In HSE06, where we tested it, that leaves an error of about 2 meV per atom in an insulator, and up to 20 in a metal. Where both functionals give a crystal no moments and a gap of over 0.15 eV, and r²SCAN shows that the coarser mesh displaces its structure, that is corrected in the same way."}, "notes": ["r²SCAN0 began from r²SCAN's result, and ran on a coarser k-mesh. Its energy is corrected to the usual mesh by the change that r²SCAN shows between the two, which in a metal leaves it uncertain by 5 to 20 meV per atom."], "values": {"volume_Å3_per_atom": 19.75, "density_g_per_cm3": 14.29, "formation_energy_eV_per_atom": -0.744, "band_gap_eV": 0.0, "magnetic_order": "none"}, "structure": {"origin_choice": 2, "cell": {"a": 4.989, "b": 6.244, "c": 5.071}, "sites": [["Y", "2a", 0.25, 0.25, 0.155], ["Au", "2b", 0.25, 0.75, 0.168], ["Au", "4e", 0.25, 0.51, 0.6599]], "relaxed_in": "r²SCAN0", "starting_structure": "a calculated one from the Materials Project", "before_relaxation": {"space_group": "Pmmn", "origin_choice": 2, "cell": {"a": 5, "b": 6.228, "c": 5.103}, "sites": [["Y", "2a", 0.25, 0.25, 0.1555], ["Au", "2b", 0.25, 0.75, 0.1691], ["Au", "4e", 0.25, 0.5077, 0.6614]]}}, "notes_on_the_results": {"notes": ["Relaxed YAu₃: space group Pmmn, 8 atoms in the primitive cell, 19.75 Å³ per atom, 14.29 g/cm³", "Neighbours: Y has 12 Au at 2.98 to 3.12 Å [anticuboctahedron]. Au1 has 8 Au (2 at 2.91, 2 at 2.98 and 4 at 3.10 Å) and 4 Y (2 at 2.98 and 2 at 3.12 Å) [anticuboctahedron]. Au2 has 8 Au at 2.91 to 3.25 Å and 4 Y (1 at 2.99, 1 at 3.03 and 2 at 3.06 Å) [anticuboctahedron].", "Formation energy: −0.744 eV per atom, from hcp Y (space group P6_3/mmc, antiferromagnetic in the lowest state that our search found in r²SCAN0, unlike the real metal) and fcc Au (space group Fm-3m).", "Magnetism: no moments. No lower state with moments came from a search in r²SCAN.", "r²SCAN had relaxed the crystal to 19.83 Å³ per atom.", "Band gap (r²SCAN0): none, so it is a metal."]}, "run_times": {"this_calculation": ["r²SCAN single point, 7 runs (8 atoms): from 8 s (200 k-points, light settings) to 23 s (588 k-points) on 4 vCPUs (AMD EPYC), summing to 91 s.", "r²SCAN relaxation, 2 runs (8 atoms, 5 steps): 11 s (240 k-points) and 13 s (560 k-points) on 16 vCPUs (AMD EPYC).", "r²SCAN0 relaxation (8 atoms, 90 k-points, 4 steps): 4.1 min on 16 vCPUs (AMD EPYC).", "Together these used 78 vCPU-minutes."]}}